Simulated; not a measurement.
{"formula": "NbO(PO4)", "space_group": "Pna2_1", "property": "band gap", "method": {"name": "HSE06, without phonons or spin–orbit coupling, but for the values that name the coupling", "program": "dft", "known_error": "In our tests on 25 oxides of early transition metals to which it gave 2 to 4 eV, HSE06 missed the measured gap, mostly an edge of absorption, by 0.4 eV on average, and was usually too wide."}, "notes": ["Coordinates of k are in the reciprocal axes of the conventional cell."], "structure": {"cell": {"a": 11.329, "b": 6.703, "c": 5.35}, "sites": [["Nb", "4a", 0.0624, 0.1676, 0], ["P", "4a", 0.154, 0.4716, 0.4895], ["O", "4a", 0.005, 0.017, 0.2723], ["O", "4a", 0.082, 0.6652, 0.5008], ["O", "4a", 0.1221, 0.3363, 0.7078], ["O", "4a", 0.1329, 0.3696, 0.2394], ["O", "4a", 0.2147, 0.0272, 0.0063]], "relaxed_in": "r²SCAN", "starting_structure": "a calculated one from the Materials Project"}, "values": {"band_gap_eV": 3.89, "gap_type": "indirect, but nearly direct", "valence_top_at": "zone-boundary point k = (0.5, 0.5, 0)", "conduction_bottom_at": "Γ", "least_direct_gap_eV": 3.91, "least_direct_gap_at": "Γ", "band_gap_with_spin_orbit_eV": 3.89}, "ground_state": {"method": "r²SCAN", "program": "dft", "energy_above_hull_meV_per_atom": 0, "band_gap_eV": 2.9, "magnetic_order": "none"}, "notes_on_the_results": {"notes": ["Spin–orbit coupling doesn't change the gap in r²SCAN on this structure, and so is taken not to change HSE06's."]}, "run_times": {"this_property": ["HSE06 single point with band energies (28 atoms, 30 k-points, bands at 6 k-points): 63 s on 16 vCPUs (AMD EPYC).", "r²SCAN+SOC single point with band energies (28 atoms, 24 k-points, with a search for the band edges over many further k-points): 1.7 min on 16 vCPUs (AMD EPYC).", "Together these used 44 vCPU-minutes.", "Of these, the runs added for a study of the band edges with spin–orbit coupling (methods run: r²SCAN+SOC) used 27 vCPU-minutes.", "A calculation may also rest on runs that weren't added for it."]}}